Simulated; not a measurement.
{"material": "amorphous SiO₂/largely crystalline HfO₂ with an oxide layer of 75% Ba and 25% V", "family": "dipole layers between amorphous silica and largely crystalline hafnia", "design": {"dopant": "V", "codopant": "Ba", "share": 75}, "added_cations_1e14_per_cm2": {"Ba": 5.44, "V": 1.81}, "method": "Learned potentials made this structure. NEP89 quenched the two films, and PET-MAD relaxed them, and then, with every mass set to 25 u, melted the middle of the stack at 5000 K, held it at 3200 K for 4.5 ps, cooled it to 1400 K in 9 ps and then to 100 K, and relaxed it. r²SCAN at 500 eV (PAW, Γ point, dipole correction) then relaxed it for up to 12 steps, towards 0.12 eV/Å. Atoms tagged 0 stayed where the potentials put them, and those tagged 2 moved as one body. The undoped stacks' and crystalline oxides' values were calculated beforehand in the DFT code, with the same PAW files. A threshold shift is the vacuum step of a blank, which is the same stack with a layer of HfO₂, less this stack's.", "check_against_measurements": "This method missed its check: for six elements, differences between mean shifts were 0.32 V off, where 0.25 was allowed and predicting no change gives 0.44. That supports a large change's direction, and not its size. The other quantities are unchecked. No measured shift was compared for Ba. No measured shift was compared for V.", "limits": "There is no silicon channel, gate metal or fixed charge, and the layer was put at the interface by hand. The potentials have no explicit long-range electrostatics. PET-MAD's energies favour large dipoles more than r²SCAN's do, so it probably exaggerates differences between layers. The slab's free faces can set its gap. The melt's height is fixed by an assumed volume for each oxide, which the added thickness mostly repeats.", "note": "This is one small glass. Its step scatters from glass to glass by 0.6 to 1.2 V, depending on the layer, so only the mean of many is a prediction. A state's shares are as the DFT code divides it among the atoms, and another division would give other shares.", "zero_of_the_shifts": "The blank only adds HfO₂ to HfO₂, which should shift nothing, yet its vacuum step lies 0.26 ± 0.05 V from that of the stack with no layer, for an unknown cause. So the zero of these shifts is unsure by about that much, and those from the blank were mostly more negative than the measured ones.", "threshold_shift_of_all_cells_V": {"mean": -1.229, "standard_error": 0.091, "cells": 128, "mean_from_the_stack_with_no_layer": -0.965}, "r2SCAN": {"vacuum_step_hafnia_less_silica_eV": 0.173, "slab_gap_eV": 3.507, "highest_filled_state_shares": {"O": 0.94, "Si": 0.02, "Hf": 0.0, "Ba": 0.02, "V": 0.01}, "lowest_empty_state_shares": {"O": 0.28, "Si": 0.0, "Hf": 0.02, "Ba": 0.02, "V": 0.68}, "threshold_shift_V": -1.149, "largest_force_left_eV_per_angstrom": 0.083, "dopants": {"Ba": {"effective_coordination_number": 5.44, "oxygen_bond_angstrom": 2.702, "share_of_its_oxygens_on_Si": 0.36, "share_of_its_oxygens_on_Hf": 0.48}, "V": {"effective_coordination_number": 3.86, "oxygen_bond_angstrom": 1.714, "share_of_its_oxygens_on_Si": 0.0, "share_of_its_oxygens_on_Hf": 0.5}}, "Si_O_Si_bridges": 45, "oxygens_on_one_Si": 6, "O_O_bonds": 0}, "structure_from_the_learned_potentials": {"cell_angstrom": [10.5, 10.5, 30.0], "elements": "O O O O O O Si O Si Si Si O O O O O Si Si Si O O O O O O Si Si Si O O O Si O O O O Si O O O O Si O O O O Si Si O O Si Si O O Si O O O O O Si Si Si Si O O O Si O O O Si O O Hf O O Hf O Hf O O O Hf O Hf O O O O Hf O Hf Hf Hf Hf O O O O O O Hf O O O Hf O Hf O O O O Hf O O Hf Hf O O O Hf O O Hf O Hf O O O Hf Hf O O O Hf Hf O O O O Hf O O Ba Ba O O V O O O O Ba Ba O O Ba Ba V O O O", "tags": "1011100110110100010100100110001000010111100100001000111100111110010101012111221222212211122121112112112221111211222212122112211221112212211122211111111111111111111", "positions_angstrom": [[8.01, 2.732, 9.828], [5.072, 6.774, 6.537], [6.304, 4.371, 8.92], [5.154, 3.09, 12.855], [0.194, 8.096, 11.939], [7.881, 7.636, 6.2], [1.552, 8.604, 6.542], [7.214, 8.24, 10.967], [4.882, 5.036, 9.452], [4.148, 9.952, 6.375], [7.651, 9.795, 11.187], [5.329, 6.483, 10.149], [2.979, 3.093, 6.444], [2.803, 2.243, 11.938], [3.766, 5.393, 8.267], [9.77, 1.144, 8.632], [4.413, 2.364, 6.676], [5.523, 10.298, 13.37], [8.202, 1.289, 9.035], [4.177, 4.197, 10.67], [1.189, 4.68, 8.026], [5.832, 3.13, 6.368], [1.384, 0.081, 12.108], [2.469, 7.542, 7.407], [9.342, 5.638, 5.479], [1.245, 6.851, 11.65], [2.919, 0.634, 11.83], [9.357, 4.074, 5.925], [6.7, 7.83, 8.391], [0.802, 9.751, 7.406], [1.001, 6.448, 10.065], [0.252, 5.694, 8.887], [4.373, 0.968, 5.827], [9.897, 6.681, 7.886], [2.63, 5.498, 5.944], [7.834, 5.907, 10.022], [3.447, 0.871, 8.829], [7.3, 3.183, 14.416], [0.51, 9.739, 9.881], [5.893, 0.989, 14.399], [0.683, 5.637, 12.594], [7.42, 2.819, 6.648], [1.883, 1.278, 8.646], [4.83, 8.23, 17.304], [0.444, 3.66, 5.837], [4.423, 2.023, 8.264], [1.805, 4.212, 6.569], [0.62, 0.262, 8.645], [6.587, 0.028, 12.123], [3.784, 10.035, 7.967], [9.432, 7.019, 6.346], [6.34, 7.835, 6.814], [3.976, 10.487, 12.859], [9.666, 4.581, 9.436], [6.806, 7.129, 9.842], [2.994, 4.56, 13.084], [8.34, 2.939, 5.239], [7.462, 1.465, 7.581], [2.71, 7.329, 11.94], [3.589, 0.4, 10.364], [3.773, 3.522, 12.122], [8.024, 4.367, 9.35], [1.439, 4.774, 13.767], [3.541, 6.37, 6.992], [8.438, 3.956, 7.323], [7.583, 0.004, 9.733], [2.795, 9.296, 5.67], [5.781, 2.645, 14.334], [5.598, 9.187, 6.25], [9.176, 10.13, 11.753], [0.24, 7.899, 5.803], [0.234, 9.605, 11.457], [7.751, 3.171, 22.742], [3.576, 3.083, 19.079], [2.207, 6.71, 20.627], [6.063, 6.672, 19.117], [7.75, 10.172, 22.743], [3.912, 1.417, 23.24], [0.826, 10.171, 19.09], [1.247, 6.666, 24.335], [7.794, 1.419, 24.7], [10.279, 6.668, 22.941], [10.278, 3.168, 22.943], [7.513, 3.165, 20.607], [2.541, 4.917, 24.711], [1.247, 3.166, 24.335], [3.643, 1.443, 21.122], [6.084, 3.11, 19.044], [1.131, 1.471, 20.78], [7.794, 4.919, 24.698], [6.501, 3.166, 24.329], [3.611, 8.44, 21.083], [9.164, 4.918, 23.227], [2.231, 3.197, 20.608], [4.884, 4.937, 19.444], [7.5, 10.191, 20.594], [0.101, 1.417, 24.755], [1.078, 8.407, 20.8], [3.603, 10.232, 19.157], [5.355, 1.416, 24.761], [0.848, 3.312, 19.006], [8.81, 10.215, 19.088], [1.247, 10.166, 24.336], [0.1, 4.918, 24.757], [2.501, 6.67, 22.754], [3.547, 6.7, 19.167], [10.156, 4.973, 19.522], [8.904, 4.915, 21.109], [4.896, 1.408, 19.537], [10.277, 10.166, 22.944], [10.027, 8.804, 17.159], [6.397, 4.899, 20.849], [5.025, 10.167, 22.948], [6.501, 6.666, 24.329], [2.542, 1.42, 24.712], [5.354, 8.416, 24.76], [4.865, 8.45, 19.397], [9.164, 1.417, 23.228], [0.823, 6.654, 18.95], [2.499, 3.171, 22.752], [7.752, 6.671, 22.742], [7.477, 6.696, 20.607], [4.833, 5.081, 17.391], [2.542, 8.419, 24.709], [3.914, 8.416, 23.238], [8.886, 8.428, 21.022], [10.106, 8.458, 19.308], [5.354, 4.917, 24.76], [7.793, 8.418, 24.697], [3.624, 4.885, 21.072], [2.209, 10.171, 20.616], [10.188, 1.446, 19.291], [0.1, 8.416, 24.757], [5.025, 3.167, 22.948], [6.742, 6.596, 16.049], [6.501, 10.166, 24.33], [9.165, 8.417, 23.227], [10.319, 1.389, 17.224], [8.906, 1.479, 21.007], [6.091, 10.248, 18.978], [5.026, 6.666, 22.946], [3.912, 4.916, 23.239], [2.499, 10.173, 22.753], [1.102, 4.962, 20.926], [9.335, 2.016, 13.415], [2.5, 3.286, 16.438], [5.785, 8.91, 14.071], [6.36, 1.418, 20.926], [5.161, 6.625, 16.608], [1.363, 10.164, 15.653], [4.124, 6.615, 15.324], [4.898, 3.065, 15.586], [9.187, 0.046, 15.156], [1.957, 7.653, 16.44], [7.13, 9.327, 16.341], [8.83, 6.614, 19.099], [1.61, 5.513, 15.185], [7.283, 4.033, 16.795], [4.839, 6.809, 12.903], [10.381, 10.363, 16.349], [8.821, 3.325, 19.026], [0.766, 3.348, 14.063], [6.364, 8.471, 20.818]]}, "structure_after_r2SCAN": {"cell_angstrom": [10.5, 10.5, 30.0], "elements": "O O O O O O Si O Si Si Si O O O O O Si Si Si O O O O O O Si Si Si O O O Si O O O O Si O O O O Si O O O O Si Si O O Si Si O O Si O O O O O Si Si Si Si O O O Si O O O Si O O Hf O O Hf O Hf O O O Hf O Hf O O O O Hf O Hf Hf Hf Hf O O O O O O Hf O O O Hf O Hf O O O O Hf O O Hf Hf O O O Hf O O Hf O Hf O O O Hf Hf O O O Hf Hf O O O O Hf O O Ba Ba O O V O O O O Ba Ba O O Ba Ba V O O O", "tags": "1011100110110100010100100110001000010111100100001000111100111110010101012111221222212211122121112112112221111211222212122112211221112212211122211111111111111111111", "positions_angstrom": [[8.005, 2.738, 9.824], [5.072, 6.774, 6.537], [6.319, 4.406, 8.9], [5.233, 3.19, 12.822], [0.306, 8.152, 11.973], [7.881, 7.636, 6.2], [1.552, 8.604, 6.542], [7.219, 8.281, 10.978], [4.895, 5.069, 9.452], [4.148, 9.952, 6.375], [7.684, 9.837, 11.2], [5.337, 6.51, 10.151], [2.979, 3.093, 6.444], [2.867, 2.308, 11.962], [3.766, 5.393, 8.267], [9.77, 1.144, 8.632], [4.413, 2.364, 6.676], [5.609, 10.442, 13.339], [8.202, 1.289, 9.035], [4.195, 4.209, 10.636], [1.189, 4.68, 8.026], [5.832, 3.13, 6.368], [1.434, 0.143, 12.11], [2.469, 7.542, 7.407], [9.342, 5.638, 5.479], [1.33, 6.905, 11.597], [2.969, 0.7, 11.846], [9.357, 4.074, 5.925], [6.7, 7.83, 8.391], [0.802, 9.751, 7.406], [0.991, 6.498, 10.029], [0.252, 5.694, 8.887], [4.373, 0.968, 5.827], [9.897, 6.681, 7.886], [2.63, 5.498, 5.944], [7.832, 5.92, 10.058], [3.447, 0.871, 8.829], [7.339, 3.39, 14.397], [0.536, 9.762, 9.896], [5.956, 1.151, 14.363], [0.776, 5.686, 12.532], [7.42, 2.819, 6.648], [1.883, 1.278, 8.646], [4.79, 8.873, 17.195], [0.444, 3.66, 5.837], [4.423, 2.023, 8.264], [1.805, 4.212, 6.569], [0.62, 0.262, 8.645], [6.622, 0.179, 12.046], [3.784, 10.035, 7.967], [9.432, 7.019, 6.346], [6.34, 7.835, 6.814], [4.038, 10.565, 12.869], [9.66, 4.589, 9.441], [6.813, 7.156, 9.861], [3.103, 4.677, 13.07], [8.34, 2.939, 5.239], [7.462, 1.465, 7.581], [2.816, 7.358, 11.797], [3.604, 0.435, 10.367], [3.834, 3.594, 12.122], [8.015, 4.383, 9.373], [1.549, 4.893, 13.743], [3.541, 6.37, 6.992], [8.438, 3.956, 7.323], [7.633, -0.019, 9.713], [2.795, 9.296, 5.67], [5.838, 2.808, 14.329], [5.598, 9.187, 6.25], [9.21, 10.149, 11.766], [0.24, 7.899, 5.803], [0.28, 9.659, 11.48], [7.541, 3.841, 22.632], [3.406, 3.723, 18.991], [2.045, 7.355, 20.507], [5.886, 7.299, 18.982], [7.541, 10.842, 22.633], [3.703, 2.088, 23.13], [0.655, 10.823, 18.976], [1.037, 7.336, 24.225], [7.585, 2.09, 24.59], [10.069, 7.338, 22.831], [10.068, 3.838, 22.833], [7.328, 3.817, 20.509], [2.332, 5.587, 24.601], [1.038, 3.836, 24.225], [3.44, 2.097, 21.014], [5.912, 3.753, 18.956], [0.934, 2.122, 20.675], [7.584, 5.589, 24.588], [6.292, 3.836, 24.219], [3.425, 9.087, 20.955], [8.955, 5.588, 23.117], [2.042, 3.848, 20.507], [4.705, 5.57, 19.33], [7.325, 10.843, 20.483], [-0.109, 2.087, 24.646], [0.902, 9.054, 20.701], [3.431, 10.891, 19.048], [5.145, 2.086, 24.651], [0.675, 3.951, 18.901], [8.636, 10.847, 18.956], [1.038, 10.836, 24.226], [-0.109, 5.588, 24.647], [2.291, 7.34, 22.644], [3.362, 7.364, 18.995], [9.982, 5.612, 19.426], [8.704, 5.57, 20.99], [4.733, 2.056, 19.457], [10.067, 10.837, 22.834], [9.936, 9.326, 17.108], [6.198, 5.55, 20.74], [4.816, 10.837, 22.838], [6.292, 7.336, 24.219], [2.332, 2.09, 24.602], [5.144, 9.086, 24.65], [4.697, 9.122, 19.271], [8.955, 2.087, 23.118], [0.658, 7.28, 18.856], [2.29, 3.842, 22.642], [7.542, 7.341, 22.632], [7.286, 7.342, 20.493], [4.682, 5.643, 17.268], [2.332, 9.089, 24.599], [3.704, 9.087, 23.128], [8.688, 9.099, 20.922], [9.942, 9.092, 19.243], [5.145, 5.587, 24.65], [7.584, 9.088, 24.587], [3.423, 5.569, 20.943], [2.033, 10.825, 20.505], [10.006, 2.101, 19.196], [-0.11, 9.086, 24.647], [4.816, 3.837, 22.838], [6.622, 7.085, 16.0], [6.292, 10.836, 24.22], [8.955, 9.087, 23.117], [10.22, 1.989, 17.119], [8.709, 2.123, 20.889], [5.927, 10.91, 18.885], [4.816, 7.336, 22.836], [3.703, 5.586, 23.129], [2.29, 10.843, 22.643], [0.905, 5.611, 20.828], [9.378, 2.307, 13.303], [2.378, 3.38, 16.421], [5.972, 9.068, 14.0], [6.169, 2.071, 20.847], [5.052, 7.223, 16.575], [1.449, 10.703, 15.822], [4.011, 7.246, 15.278], [4.926, 3.268, 15.548], [9.33, 0.459, 15.062], [1.765, 7.957, 16.403], [7.187, 9.794, 16.326], [8.66, 7.282, 19.003], [1.664, 5.681, 15.134], [7.098, 4.53, 16.706], [4.907, 6.943, 12.977], [10.408, 10.897, 16.374], [8.648, 3.955, 18.924], [0.921, 3.447, 14.026], [6.176, 9.115, 20.689]]}, "run_times": ["melt and quench of 2 cells with the learned potential PET-MAD, 64 runs (163 atoms): 2,195 to 5,053 s each on 4 vCPUs (AMD EPYC, Intel Xeon).", "r²SCAN relaxation, 128 runs (163 atoms): 127 to 901 s each on 16 vCPUs (AMD EPYC, Intel Xeon).", "HSE06 single point, 4 runs (163 atoms): 440 to 866 s each on 16 vCPUs (AMD EPYC, Intel Xeon)."]}